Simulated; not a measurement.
{"formula": "BaMn4O8", "space_group": "I4/m", "property": "orbital make-up of the electronic states", "method": {"name": "r²SCAN+U (U = 1.7 eV on Mn), with Löwdin's projections of the states", "program": "our DFT code", "known_error": "In our tests on eleven compounds of Cr to Ni, VASP's U, which acts on other orbitals than our DFT code's, gave the d states 1 to 9 points more of the valence edge, in one made the lowest empty state another band's, and moved the d states' centre up by up to 0.4 eV and the anion's p down by up to 0.6 in the five where those were compared, while another choice of orbitals often changes a share by 10 to 60% of itself."}, "notes": ["Our DFT code projects the states on free atoms' orbitals, made orthogonal by Löwdin's method, and our own script averages over energy, so counts and shares are approximate.", "A shell's centre is the mean energy of the middle 80% of its filled states, over all its element's atoms, and its marks are the means around their 10% and 90% points. Its count includes its share of the bonds, so a formally empty shell has one too.", "What a shell has below the lowest energy that is counted, as in the 2s bands of N, O and F, is left out, so its count can be short.", "Energies are from the Fermi level, and states are counted down to −12 eV, or −17 for Ba 5p. A shell may have gaps between its marks, so its centre is a mean and needn't be a level. Weight in a distant band can pull a mark far out, and the centre too.", "The U lowers the filled states of the shell that it acts on and raises the empty ones, so these figures depend on its size.", "Densities of states are of both spins, and are converged to about 5%, except beside narrow peaks and in dips. Those at the Fermi level are averaged over about 0.1 eV, so beside a steep edge they take in its tail.", "The rest of the states lies in shells that aren't named, such as most elements' outer s, or in no orbital, as between the atoms. Most metals' empty p shells aren't projected on, so their neighbours' counts and shares take in part of that weight.", "The empty d shell of Ba is projected on for the shares, and not for the counts.", "The d shell of Ba is wide enough to take in part of the neighbours' states, so its weight at the Fermi level can be too high.", "These states are calculated without spin–orbit coupling, which would split Ba 5p.", "The remaining notes are on the crystal's structure and ground state.", "r²SCAN+U can choose the wrong magnetic order, or give one to a crystal that really has none."], "caution": "The crystal's structure or ground state is in some doubt; see the notes after the results.", "structure": {"cell": {"a": 9.622, "c": 3.11}, "sites": [["Ba", "2a", 0, 0, 0], ["Mn", "8h", 0.1516, 0.3361, 0], ["O", "8h", 0.0418, 0.6675, 0], ["O", "8h", 0.3055, 0.6507, 0]], "relaxed_in": "r²SCAN+U (U = 1.7 eV on Mn)", "starting_structure": "a calculated one from the Materials Project"}, "values": {"filled_shells": {"Ba 5p": {"electrons_per_atom": 5.9, "centre_eV": -12.76, "lower_mark_eV": -14.1, "upper_mark_eV": -11.4}, "Mn 3d": {"electrons_per_atom": 4.8, "centre_eV": -4.78, "lower_mark_eV": -6.9, "upper_mark_eV": -2.0}, "O 2p": {"electrons_per_atom": 5.0, "centre_eV": -4.21, "lower_mark_eV": -6.6, "upper_mark_eV": -2.1}}, "states_at_the_fermi_level_per_eV_per_atom": 0.17, "mean_states_per_eV_per_atom_in_ranges_from_the_fermi_level": {"−1.5 to 0 eV": 0.11, "−0.3 to 0 eV": 0.23, "0 to 0.3 eV": 0.19, "0 to 1.5 eV": 0.21}, "shares_at_the_fermi_level_percent": {"O 2p": 47, "Mn 3d": 46, "Ba 5d": 1, "the rest": 6}, "states_at_the_fermi_level_per_eV_per_atom_of_its_element": {"Ba 5d": 0.022, "Mn 3d": 0.26, "O 2p": 0.13}}, "ground_state": {"method": "r²SCAN+U", "program": "our DFT code", "energy_above_hull_meV_per_atom": 56, "magnetic_order": "ferromagnetic"}, "notes_on_the_results": {"notes": ["Within 1.5 eV of the Fermi level the density of states, per eV and atom and averaged over about 0.1 eV, is highest (0.29) at −0.30 eV. It stays above half of that from −0.62 to +0.42 eV. Unaveraged, it is under 0.002, as in a gap or a very light band, from about −1.38 to −0.73 eV.", "The remaining notes are on the crystal's structure and ground state.", "The crystal's relaxation began in space group C2/m with 13 atoms in the primitive cell, and ended within 0.03 Å of the higher symmetry of space group I4/m.", "Another structure of this formula, one from the Materials Project in space group P-1, lies 23 meV per atom below the crystal.", "The electrons with a U may settle in several states, and this is the lowest that a search found in this cell.", "The crystal comes out as a metal with its U, which suits insulators: a U favours moments, and an order of charges or orbitals that would open a gap can be missed."]}, "run_times": {"this_property": ["Our DFT code, r²SCAN+U single point with density of states, 2 runs (13 atoms, 12×12×12 k-mesh, 22×22×22 k-mesh for the density of states, spin-polarised): 3.9 to 5.3 min each on 16 vCPUs (AMD EPYC).", "Of these, the runs added for the analysis of the shells (methods run: r²SCAN+U) used 62 vCPU-minutes.", "Of these, the runs added for the analysis of the Fermi level (methods run: r²SCAN+U) used 85 vCPU-minutes.", "A calculation may also rest on runs that weren't added for it."]}}